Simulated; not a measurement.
{"material": "amorphous Ta₀.₆La₀.₄O₂.₁ on GaN", "family": "amorphous insulators on GaN and silicon carbide", "design": {"channel": "GaN", "host": "Ta", "guest": "La", "share": 0.4, "nitrogen": 0}, "what": "one periodic stack of amorphous Ta₀.₆La₀.₄O₂.₁ and GaN(0001), with two interfaces", "formula": "Ga120La13Ta19H18N120O76", "method": "Quenched from the melt with the learned potential PET-MAD, and partly relaxed in r²SCAN with the channel's inner planes held. The barriers use this stack's line-up, HSE06 edges for the channel, and dielectric-dependent PBE0 edges for the vibrating glass. The channel is two mirrored halves, whose backs are capped with hydrogen and face each other across a gap.", "check_against_measurements": {"summary": "Barriers for holes were compared with 18 photoemission values from three groups, mostly of simple oxides on GaN. A change of insulator within one group's values was 0.63 eV off, against 1.03 eV for predicting no change, but among the metal oxides alone it was hardly better than predicting no change. Barriers for electrons failed the same check (1.6 eV off, no better than no change), and oxynitrides, the interface's own dipole and the other properties are unchecked.", "properties": {"barrier for holes": {"bar": "missed, with an error in a change of 0.63 eV, where 0.5 was allowed and predicting no change gives 1.03", "least_change_taken_as_resolved": "0.65 eV"}}, "failed": {"barrier for electrons": "an error in a change of 1.63 eV, against a bar of 0.50 and 1.60 for predicting no change"}}, "known_limit": "Against 12 measured cases on GaN and SiC, ten of this method's conduction edges were within about 0.8 eV, as often high as low. MgO's was about 3 eV too low, and that of an oxide of Al and Ti 1.5 eV too high. So a change in the barrier for electrons between insulators was no better than predicting none.", "caveats": ["By our own rule, a cell is partly crystallised if its cations' strongest Bragg peak is over half a perfect crystal's. Glassy ones have 0.15 to 0.4 of it, and some lie between.", "The hybrid's gaps of these glasses can miss those of real films by about 2 eV either way. Silica's is 9.9 eV against a measured 8.9 (Afanas'ev and Stesmans, 2000), and MgO's barriers on GaN are 2.3 eV for holes and 0.1 for electrons, against a measured 1.2 and 2.8 (Supardan and colleagues, 2019)."], "against_photoemission": "This very pair wasn't compared. In the check's Ta₂O₅ on GaN, the insulator's conduction edge over the channel's valence edge is 0.78 eV above one group's measured value, and the barrier for holes is 0.44 eV above one group's measured value. This design may miss by another amount.", "quench_ps": 13.8, "partly_crystallised": false, "strongest_bragg_peak_of_the_cations": 0.199, "barriers_ev": {"electrons": 2.242, "holes": 0.469}, "r2scan_gap_at_one_k_point_ev": 2.086, "largest_force_left_ev_angstrom": 0.108, "structure_from_learned_potential": {"lattice_angstrom": [[9.567, 5.524, 0.0], [-9.567, 5.524, 0.0], [0.0, 0.0, 46.347]], "sites_fractional": [["Ga", 0.9968, 0.4992, 0.6048], ["Ga", 0.1682, 0.8323, 0.6058], ["Ga", 0.9972, 0.0007, 0.6043], ["Ga", 0.1644, 0.3301, 0.603], ["Ga", 0.3288, 0.6617, 0.606], ["Ga", 0.3355, 0.159, 0.6059], ["Ga", 0.4942, 0.4911, 0.6062], ["Ga", 0.6633, 0.8262, 0.6059], ["Ga", 0.5066, 0.9957, 0.6057], ["Ga", 0.6637, 0.3293, 0.6046], ["Ga", 0.8275, 0.6607, 0.6039], ["Ga", 0.8332, 0.1727, 0.6049], ["N", 0.1644, 0.6652, 0.5921], ["N", 0.3362, 0.9938, 0.592], ["N", 0.168, 0.1635, 0.5922], ["N", 0.3312, 0.4973, 0.5914], ["N", 0.4966, 0.8246, 0.5918], ["N", 0.4974, 0.328, 0.5915], ["N", 0.6611, 0.6593, 0.5915], ["N", 0.8296, 0.0003, 0.5925], ["N", 0.6658, 0.1653, 0.5906], ["N", 0.8309, 0.4969, 0.5912], ["N", 0.9987, 0.8321, 0.5922], ["N", 0.0005, 0.3348, 0.5905], ["Ga", 0.1667, 0.6667, 0.5495], ["Ga", 0.3341, 0.9992, 0.5496], ["Ga", 0.1675, 0.1662, 0.5493], ["Ga", 0.3338, 0.5005, 0.5493], ["Ga", 0.4994, 0.8321, 0.5496], ["Ga", 0.4998, 0.3329, 0.5494], ["Ga", 0.6655, 0.6656, 0.5494], ["Ga", 0.8323, 0.0, 0.5496], ["Ga", 0.6663, 0.1664, 0.549], ["Ga", 0.833, 0.4993, 0.549], ["Ga", 0.0002, 0.8331, 0.5495], ["Ga", 0.9997, 0.3335, 0.5487], ["N", 0.0, 0.5, 0.5355], ["N", 0.1667, 0.8333, 0.5355], ["N", 0.0, 0.0, 0.5355], ["N", 0.1667, 0.3333, 0.5355], ["N", 0.3333, 0.6667, 0.5355], ["N", 0.3333, 0.1667, 0.5355], ["N", 0.5, 0.5, 0.5355], ["N", 0.6667, 0.8333, 0.5355], ["N", 0.5, 0.0, 0.5355], ["N", 0.6667, 0.3333, 0.5355], ["N", 0.8333, 0.6667, 0.5355], ["N", 0.8333, 0.1667, 0.5355], ["Ga", 0.0, 0.5, 0.4933], ["Ga", 0.1667, 0.8333, 0.4933], ["Ga", 0.0, 0.0, 0.4933], ["Ga", 0.1667, 0.3333, 0.4933], ["Ga", 0.3333, 0.6667, 0.4933], ["Ga", 0.3333, 0.1667, 0.4933], ["Ga", 0.5, 0.5, 0.4933], ["Ga", 0.6667, 0.8333, 0.4933], ["Ga", 0.5, 0.0, 0.4933], ["Ga", 0.6667, 0.3333, 0.4933], ["Ga", 0.8333, 0.6667, 0.4933], ["Ga", 0.8333, 0.1667, 0.4933], ["N", 0.1667, 0.6667, 0.4795], ["N", 0.3333, 1.0, 0.4795], ["N", 0.1667, 0.1667, 0.4795], ["N", 0.3333, 0.5, 0.4795], ["N", 0.5, 0.8333, 0.4795], ["N", 0.5, 0.3333, 0.4795], ["N", 0.6667, 0.6667, 0.4795], ["N", 0.8333, 1.0, 0.4795], ["N", 0.6667, 0.1667, 0.4795], ["N", 0.8333, 0.5, 0.4795], ["N", 0.0, 0.8333, 0.4795], ["N", 1.0, 0.3333, 0.4795], ["Ga", 0.1667, 0.6667, 0.4373], ["Ga", 0.3333, 1.0, 0.4373], ["Ga", 0.1667, 0.1667, 0.4373], ["Ga", 0.3333, 0.5, 0.4373], ["Ga", 0.5, 0.8333, 0.4373], ["Ga", 0.5, 0.3333, 0.4373], ["Ga", 0.6667, 0.6667, 0.4373], ["Ga", 0.8333, 1.0, 0.4373], ["Ga", 0.6667, 0.1667, 0.4373], ["Ga", 0.8333, 0.5, 0.4373], ["Ga", 0.0, 0.8333, 0.4373], ["Ga", 1.0, 0.3333, 0.4373], ["N", 0.0, 0.5, 0.4235], ["N", 0.1667, 0.8333, 0.4235], ["N", 0.0, 0.0, 0.4235], ["N", 0.1667, 0.3333, 0.4235], ["N", 0.3333, 0.6667, 0.4235], ["N", 0.3333, 0.1667, 0.4235], ["N", 0.5, 0.5, 0.4235], ["N", 0.6667, 0.8333, 0.4235], ["N", 0.5, 0.0, 0.4235], ["N", 0.6667, 0.3333, 0.4235], ["N", 0.8333, 0.6667, 0.4235], ["N", 0.8333, 0.1667, 0.4235], ["Ga", 0.0, 0.5, 0.3812], ["Ga", 0.1667, 0.8333, 0.3812], ["Ga", 0.0, 0.0, 0.3812], ["Ga", 0.1667, 0.3333, 0.3812], ["Ga", 0.3333, 0.6667, 0.3812], ["Ga", 0.3333, 0.1667, 0.3812], ["Ga", 0.5, 0.5, 0.3812], ["Ga", 0.6667, 0.8333, 0.3812], ["Ga", 0.5, 0.0, 0.3812], ["Ga", 0.6667, 0.3333, 0.3812], ["Ga", 0.8333, 0.6667, 0.3812], ["Ga", 0.8333, 0.1667, 0.3812], ["N", 0.1667, 0.6667, 0.3674], ["N", 0.3333, 1.0, 0.3674], ["N", 0.1667, 0.1667, 0.3674], ["N", 0.3333, 0.5, 0.3674], ["N", 0.5, 0.8333, 0.3674], ["N", 0.5, 0.3333, 0.3674], ["N", 0.6667, 0.6667, 0.3674], ["N", 0.8333, 1.0, 0.3674], ["N", 0.6667, 0.1667, 0.3674], ["N", 0.8333, 0.5, 0.3674], ["N", 0.0, 0.8333, 0.3674], ["N", 1.0, 0.3333, 0.3674], ["H", 0.3333, 1.0, 0.3454], ["H", 0.1667, 0.1667, 0.3454], ["H", 0.3333, 0.5, 0.3454], ["H", 0.5, 0.8333, 0.3454], ["H", 0.6667, 0.6667, 0.3454], ["H", 0.6667, 0.1667, 0.3454], ["H", 0.8333, 0.5, 0.3454], ["H", 0.0, 0.8333, 0.3454], ["H", 1.0, 0.3333, 0.3454], ["Ga", 0.0002, 0.5021, 0.9995], ["Ga", 0.1668, 0.8395, 0.9992], ["Ga", 0.001, 0.0054, 1.0], ["Ga", 0.1648, 0.3361, 0.9996], ["Ga", 0.3278, 0.6669, 0.9997], ["Ga", 0.3324, 0.1717, 0.001], ["Ga", 0.4956, 0.5029, 0.9992], ["Ga", 0.663, 0.8356, 0.0013], ["Ga", 0.4985, 0.004, 0.9995], ["Ga", 0.6685, 0.3353, 0.9998], ["Ga", 0.8332, 0.6695, 0.0078], ["Ga", 0.8316, 0.1668, 0.0027], ["N", 0.1637, 0.6707, 0.013], ["N", 0.3325, 0.0047, 0.0138], ["N", 0.1656, 0.1714, 0.0146], ["N", 0.3313, 0.5032, 0.0142], ["N", 0.4947, 0.8347, 0.0136], ["N", 0.5035, 0.3395, 0.0128], ["N", 0.6641, 0.667, 0.0139], ["N", 0.8314, 0.999, 0.0139], ["N", 0.6649, 0.1685, 0.0145], ["N", 0.8351, 0.5029, 0.0142], ["N", 0.9992, 0.837, 0.0144], ["N", 0.9992, 0.3362, 0.0141], ["Ga", 0.1665, 0.6673, 0.0556], ["Ga", 0.3337, 0.0008, 0.0559], ["Ga", 0.1668, 0.1678, 0.0562], ["Ga", 0.3327, 0.5002, 0.056], ["Ga", 0.4984, 0.8336, 0.0559], ["Ga", 0.5007, 0.3343, 0.0556], ["Ga", 0.6643, 0.6662, 0.0569], ["Ga", 0.8336, 0.9998, 0.0563], ["Ga", 0.6658, 0.1664, 0.0563], ["Ga", 0.8338, 0.4984, 0.0569], ["Ga", 0.0022, 0.8358, 0.0569], ["Ga", 0.001, 0.3341, 0.0562], ["N", 0.0, 0.5, 0.0698], ["N", 0.1667, 0.8333, 0.0698], ["N", 0.0, 0.0, 0.0698], ["N", 0.1667, 0.3333, 0.0698], ["N", 0.3333, 0.6667, 0.0698], ["N", 0.3333, 0.1667, 0.0698], ["N", 0.5, 0.5, 0.0698], ["N", 0.6667, 0.8333, 0.0698], ["N", 0.5, 0.0, 0.0698], ["N", 0.6667, 0.3333, 0.0698], ["N", 0.8333, 0.6667, 0.0698], ["N", 0.8333, 0.1667, 0.0698], ["Ga", 0.0, 0.5, 0.1121], ["Ga", 0.1667, 0.8333, 0.1121], ["Ga", 0.0, 0.0, 0.1121], ["Ga", 0.1667, 0.3333, 0.1121], ["Ga", 0.3333, 0.6667, 0.1121], ["Ga", 0.3333, 0.1667, 0.1121], ["Ga", 0.5, 0.5, 0.1121], ["Ga", 0.6667, 0.8333, 0.1121], ["Ga", 0.5, 0.0, 0.1121], ["Ga", 0.6667, 0.3333, 0.1121], ["Ga", 0.8333, 0.6667, 0.1121], ["Ga", 0.8333, 0.1667, 0.1121], ["N", 0.1667, 0.6667, 0.1259], ["N", 0.3333, 1.0, 0.1259], ["N", 0.1667, 0.1667, 0.1259], ["N", 0.3333, 0.5, 0.1259], ["N", 0.5, 0.8333, 0.1259], ["N", 0.5, 0.3333, 0.1259], ["N", 0.6667, 0.6667, 0.1259], ["N", 0.8333, 1.0, 0.1259], ["N", 0.6667, 0.1667, 0.1259], ["N", 0.8333, 0.5, 0.1259], ["N", 0.0, 0.8333, 0.1259], ["N", 1.0, 0.3333, 0.1259], ["Ga", 0.1667, 0.6667, 0.1681], ["Ga", 0.3333, 1.0, 0.1681], ["Ga", 0.1667, 0.1667, 0.1681], ["Ga", 0.3333, 0.5, 0.1681], ["Ga", 0.5, 0.8333, 0.1681], ["Ga", 0.5, 0.3333, 0.1681], ["Ga", 0.6667, 0.6667, 0.1681], ["Ga", 0.8333, 1.0, 0.1681], ["Ga", 0.6667, 0.1667, 0.1681], ["Ga", 0.8333, 0.5, 0.1681], ["Ga", 0.0, 0.8333, 0.1681], ["Ga", 1.0, 0.3333, 0.1681], ["N", 0.0, 0.5, 0.1819], ["N", 0.1667, 0.8333, 0.1819], ["N", 0.0, 0.0, 0.1819], ["N", 0.1667, 0.3333, 0.1819], ["N", 0.3333, 0.6667, 0.1819], ["N", 0.3333, 0.1667, 0.1819], ["N", 0.5, 0.5, 0.1819], ["N", 0.6667, 0.8333, 0.1819], ["N", 0.5, 0.0, 0.1819], ["N", 0.6667, 0.3333, 0.1819], ["N", 0.8333, 0.6667, 0.1819], ["N", 0.8333, 0.1667, 0.1819], ["Ga", 0.0, 0.5, 0.2242], ["Ga", 0.1667, 0.8333, 0.2242], ["Ga", 0.0, 0.0, 0.2242], ["Ga", 0.1667, 0.3333, 0.2242], ["Ga", 0.3333, 0.6667, 0.2242], ["Ga", 0.3333, 0.1667, 0.2242], ["Ga", 0.5, 0.5, 0.2242], ["Ga", 0.6667, 0.8333, 0.2242], ["Ga", 0.5, 0.0, 0.2242], ["Ga", 0.6667, 0.3333, 0.2242], ["Ga", 0.8333, 0.6667, 0.2242], ["Ga", 0.8333, 0.1667, 0.2242], ["N", 0.1667, 0.6667, 0.238], ["N", 0.3333, 1.0, 0.238], ["N", 0.1667, 0.1667, 0.238], ["N", 0.3333, 0.5, 0.238], ["N", 0.5, 0.8333, 0.238], ["N", 0.5, 0.3333, 0.238], ["N", 0.6667, 0.6667, 0.238], ["N", 0.8333, 1.0, 0.238], ["N", 0.6667, 0.1667, 0.238], ["N", 0.8333, 0.5, 0.238], ["N", 0.0, 0.8333, 0.238], ["N", 1.0, 0.3333, 0.238], ["H", 0.3333, 1.0, 0.26], ["H", 0.1667, 0.1667, 0.26], ["H", 0.3333, 0.5, 0.26], ["H", 0.5, 0.8333, 0.26], ["H", 0.6667, 0.6667, 0.26], ["H", 0.6667, 0.1667, 0.26], ["H", 0.8333, 0.5, 0.26], ["H", 0.0, 0.8333, 0.26], ["H", 1.0, 0.3333, 0.26], ["La", 0.2463, 0.9715, 0.7586], ["O", 0.8364, 0.6682, 0.6444], ["O", 0.0965, 0.3291, 0.7534], ["O", 0.961, 0.8331, 0.6977], ["O", 0.5892, 0.6793, 0.9058], ["La", 0.2395, 0.5115, 0.7901], ["O", 0.1785, 0.3586, 0.9599], ["O", 0.44, 0.9214, 0.7707], ["O", 0.0014, 0.4878, 0.9591], ["Ta", 0.9871, 0.8273, 0.6594], ["O", 0.4827, 0.9963, 0.8775], ["O", 0.7139, 0.3092, 0.8264], ["O", 0.3007, 0.4955, 0.915], ["O", 0.9696, 0.5632, 0.8473], ["Ta", 0.199, 0.6566, 0.8521], ["O", 0.7215, 0.3546, 0.9616], ["O", 0.0281, 0.036, 0.7717], ["O", 0.743, 0.5353, 0.8838], ["O", 0.9932, 0.4911, 0.6457], ["O", 0.5656, 0.7934, 0.8128], ["O", 0.7807, 0.4358, 0.7015], ["O", 0.5004, 0.2853, 0.6997], ["O", 0.6797, 0.3301, 0.6444], ["Ta", 0.1487, 0.519, 0.9298], ["O", 0.7114, 0.154, 0.7706], ["O", 0.3258, 0.0336, 0.9184], ["O", 0.4698, 0.5163, 0.9597], ["O", 0.3269, 0.2048, 0.962], ["Ta", 0.4527, 0.8281, 0.7359], ["La", 0.5157, 0.6425, 0.6763], ["Ta", 0.8966, 0.3741, 0.8328], ["Ta", 0.3707, 0.0024, 0.8429], ["O", 0.5399, 0.0094, 0.8243], ["La", 0.6137, 0.8917, 0.8609], ["O", 0.4939, 0.3139, 0.7578], ["Ta", 0.9706, 0.0163, 0.818], ["O", 0.0157, 0.8693, 0.9093], ["O", 0.2777, 0.4694, 0.6922], ["La", 0.4603, 0.06, 0.6778], ["O", 0.8927, 0.2333, 0.8554], ["La", 0.8206, 0.8089, 0.74], ["O", 0.211, 0.1478, 0.7229], ["La", 0.8716, 0.3311, 0.7436], ["O", 0.1507, 0.6261, 0.8998], ["O", 0.7545, 0.7383, 0.7848], ["La", 0.9295, 0.7567, 0.867], ["O", 0.8483, 0.2078, 0.6443], ["La", 0.9223, 0.6377, 0.7929], ["O", 0.7756, 0.4718, 0.7553], ["Ta", 0.6244, 0.9818, 0.7893], ["Ta", 0.5774, 0.5291, 0.8812], ["O", 0.3269, 0.0428, 0.805], ["O", 0.3826, 0.7177, 0.8601], ["O", 0.2961, 0.6306, 0.6464], ["O", 0.0226, 0.0127, 0.9614], ["La", 0.5065, 0.3105, 0.8107], ["Ta", 0.8159, 0.3464, 0.6704], ["O", 0.1437, 0.4617, 0.8443], ["Ta", 0.6129, 0.6444, 0.8132], ["O", 0.4653, 0.3873, 0.9089], ["O", 0.997, 0.3849, 0.6935], ["La", 0.3074, 0.2727, 0.6757], ["Ta", 0.0681, 0.1574, 0.7413], ["O", 0.4802, 0.841, 0.9187], ["O", 0.1245, 0.1943, 0.8218], ["O", 0.4631, 0.4634, 0.6452], ["O", 0.5542, 0.8492, 0.7002], ["O", 0.5005, 0.0201, 0.9606], ["O", 0.1591, 0.8645, 0.9608], ["Ta", 0.1489, 0.467, 0.6656], ["O", 0.9373, 0.0013, 0.8579], ["O", 0.4736, 0.4572, 0.8476], ["O", 0.3983, 0.1685, 0.8546], ["O", 0.1454, 0.3234, 0.644], ["O", 0.9694, 0.4196, 0.7941], ["O", 0.5491, 0.9929, 0.6438], ["O", 0.3521, 0.912, 0.7188], ["O", 0.9915, 0.8562, 0.8194], ["O", 0.9065, 0.0676, 0.7196], ["Ta", 0.4887, 0.6896, 0.9375], ["O", 0.8066, 0.0212, 0.807], ["Ta", 0.1402, 0.9884, 0.9351], ["O", 0.9905, 0.3498, 0.9143], ["O", 0.988, 0.9895, 0.6455], ["Ta", 0.6177, 0.4174, 0.7287], ["O", 0.7079, 0.5392, 0.817], ["O", 0.3411, 0.1369, 0.6453], ["O", 0.307, 0.6519, 0.9587], ["O", 0.835, 0.1714, 0.9628], ["La", 0.77, 0.0152, 0.6719], ["Ta", 0.8236, 0.295, 0.9393], ["O", 0.1521, 0.834, 0.6468], ["O", 0.621, 0.5853, 0.7199], ["O", 0.6272, 0.8018, 0.9626], ["Ta", 0.4843, 0.0182, 0.9197], ["O", 0.6322, 0.8753, 0.7554], ["O", 0.4507, 0.5087, 0.7943], ["O", 0.6687, 0.8105, 0.6453], ["O", 0.2102, 0.6874, 0.812], ["O", 0.7122, 0.1776, 0.6931], ["O", 0.1785, 0.1806, 0.9143], ["La", 0.1014, 0.2554, 0.8696], ["O", 0.0239, 0.7927, 0.7569], ["Ta", 0.3154, 0.3322, 0.9362], ["O", 0.2001, 0.8422, 0.8571], ["O", 0.6738, 0.1773, 0.915], ["O", 0.6827, 0.7145, 0.8539], ["O", 0.3289, 0.6488, 0.7458]]}, "structure_after_r2scan": {"lattice_angstrom": [[9.567, 5.524, 0.0], [-9.567, 5.524, 0.0], [0.0, 0.0, 46.347]], "sites_fractional": [["Ga", 0.9974, 0.4979, 0.6051], ["Ga", 0.1691, 0.8316, 0.6057], ["Ga", 0.9977, 1.0, 0.6044], ["Ga", 0.1649, 0.3297, 0.6032], ["Ga", 0.3297, 0.6614, 0.606], ["Ga", 0.3366, 0.1584, 0.6061], ["Ga", 0.495, 0.4908, 0.6061], ["Ga", 0.6635, 0.8254, 0.6062], ["Ga", 0.5068, 0.9951, 0.6057], ["Ga", 0.6651, 0.329, 0.6048], ["Ga", 0.8279, 0.6597, 0.6035], ["Ga", 0.833, 0.1705, 0.605], ["N", 0.1647, 0.6643, 0.592], ["N", 0.3365, 0.9932, 0.5917], ["N", 0.1686, 0.1631, 0.5921], ["N", 0.3315, 0.4967, 0.5913], ["N", 0.4973, 0.824, 0.5916], ["N", 0.4986, 0.3274, 0.5915], ["N", 0.6617, 0.659, 0.5913], ["N", 0.8299, 0.999, 0.5923], ["N", 0.6665, 0.1649, 0.5905], ["N", 0.8322, 0.4964, 0.591], ["N", 0.9995, 0.8318, 0.5918], ["N", 0.0006, 0.3335, 0.5906], ["Ga", 0.1667, 0.6666, 0.5497], ["Ga", 0.3342, 0.9991, 0.5497], ["Ga", 0.1676, 0.1663, 0.5495], ["Ga", 0.3338, 0.5004, 0.5494], ["Ga", 0.4995, 0.832, 0.5497], ["Ga", 0.4999, 0.3328, 0.5496], ["Ga", 0.6654, 0.6656, 0.5495], ["Ga", 0.8322, 0.9999, 0.5498], ["Ga", 0.6664, 0.1664, 0.5492], ["Ga", 0.8331, 0.4991, 0.5491], ["Ga", 0.0004, 0.8332, 0.5495], ["Ga", 0.9998, 0.3335, 0.549], ["N", 0.0, 0.5, 0.5355], ["N", 0.1667, 0.8333, 0.5355], ["N", 0.0, 0.0, 0.5355], ["N", 0.1667, 0.3333, 0.5355], ["N", 0.3333, 0.6667, 0.5355], ["N", 0.3333, 0.1667, 0.5355], ["N", 0.5, 0.5, 0.5355], ["N", 0.6667, 0.8333, 0.5355], ["N", 0.5, 0.0, 0.5355], ["N", 0.6667, 0.3333, 0.5355], ["N", 0.8333, 0.6667, 0.5355], ["N", 0.8333, 0.1667, 0.5355], ["Ga", 0.0, 0.5, 0.4933], ["Ga", 0.1667, 0.8333, 0.4933], ["Ga", 0.0, 0.0, 0.4933], ["Ga", 0.1667, 0.3333, 0.4933], ["Ga", 0.3333, 0.6667, 0.4933], ["Ga", 0.3333, 0.1667, 0.4933], ["Ga", 0.5, 0.5, 0.4933], ["Ga", 0.6667, 0.8333, 0.4933], ["Ga", 0.5, 0.0, 0.4933], ["Ga", 0.6667, 0.3333, 0.4933], ["Ga", 0.8333, 0.6667, 0.4933], ["Ga", 0.8333, 0.1667, 0.4933], ["N", 0.1667, 0.6667, 0.4795], ["N", 0.3333, 1.0, 0.4795], ["N", 0.1667, 0.1667, 0.4795], ["N", 0.3333, 0.5, 0.4795], ["N", 0.5, 0.8333, 0.4795], ["N", 0.5, 0.3333, 0.4795], ["N", 0.6667, 0.6667, 0.4795], ["N", 0.8333, 1.0, 0.4795], ["N", 0.6667, 0.1667, 0.4795], ["N", 0.8333, 0.5, 0.4795], ["N", 0.0, 0.8333, 0.4795], ["N", 1.0, 0.3333, 0.4795], ["Ga", 0.1667, 0.6667, 0.4373], ["Ga", 0.3333, 1.0, 0.4373], ["Ga", 0.1667, 0.1667, 0.4373], ["Ga", 0.3333, 0.5, 0.4373], ["Ga", 0.5, 0.8333, 0.4373], ["Ga", 0.5, 0.3333, 0.4373], ["Ga", 0.6667, 0.6667, 0.4373], ["Ga", 0.8333, 1.0, 0.4373], ["Ga", 0.6667, 0.1667, 0.4373], ["Ga", 0.8333, 0.5, 0.4373], ["Ga", 0.0, 0.8333, 0.4373], ["Ga", 1.0, 0.3333, 0.4373], ["N", 0.0, 0.5, 0.4235], ["N", 0.1667, 0.8333, 0.4235], ["N", 0.0, 0.0, 0.4235], ["N", 0.1667, 0.3333, 0.4235], ["N", 0.3333, 0.6667, 0.4235], ["N", 0.3333, 0.1667, 0.4235], ["N", 0.5, 0.5, 0.4235], ["N", 0.6667, 0.8333, 0.4235], ["N", 0.5, 0.0, 0.4235], ["N", 0.6667, 0.3333, 0.4235], ["N", 0.8333, 0.6667, 0.4235], ["N", 0.8333, 0.1667, 0.4235], ["Ga", 0.0, 0.5, 0.3812], ["Ga", 0.1667, 0.8333, 0.3812], ["Ga", 0.0, 0.0, 0.3812], ["Ga", 0.1667, 0.3333, 0.3812], ["Ga", 0.3333, 0.6667, 0.3812], ["Ga", 0.3333, 0.1667, 0.3812], ["Ga", 0.5, 0.5, 0.3812], ["Ga", 0.6667, 0.8333, 0.3812], ["Ga", 0.5, 0.0, 0.3812], ["Ga", 0.6667, 0.3333, 0.3812], ["Ga", 0.8333, 0.6667, 0.3812], ["Ga", 0.8333, 0.1667, 0.3812], ["N", 0.1667, 0.6667, 0.3674], ["N", 0.3333, 1.0, 0.3674], ["N", 0.1667, 0.1667, 0.3674], ["N", 0.3333, 0.5, 0.3674], ["N", 0.5, 0.8333, 0.3674], ["N", 0.5, 0.3333, 0.3674], ["N", 0.6667, 0.6667, 0.3674], ["N", 0.8333, 1.0, 0.3674], ["N", 0.6667, 0.1667, 0.3674], ["N", 0.8333, 0.5, 0.3674], ["N", 0.0, 0.8333, 0.3674], ["N", 1.0, 0.3333, 0.3674], ["H", 0.3333, 1.0, 0.3454], ["H", 0.1667, 0.1667, 0.3454], ["H", 0.3333, 0.5, 0.3454], ["H", 0.5, 0.8333, 0.3454], ["H", 0.6667, 0.6667, 0.3454], ["H", 0.6667, 0.1667, 0.3454], ["H", 0.8333, 0.5, 0.3454], ["H", 0.0, 0.8333, 0.3454], ["H", 1.0, 0.3333, 0.3454], ["Ga", 0.0029, 0.5033, 0.9992], ["Ga", 0.1698, 0.8405, 0.999], ["Ga", 0.0036, 0.0064, 0.9994], ["Ga", 0.1675, 0.3372, 0.9989], ["Ga", 0.331, 0.6681, 0.9996], ["Ga", 0.335, 0.1723, 0.0007], ["Ga", 0.4982, 0.5035, 0.9994], ["Ga", 0.6657, 0.8362, 0.001], ["Ga", 0.5012, 0.005, 0.9989], ["Ga", 0.6711, 0.3363, 0.9993], ["Ga", 0.8356, 0.6703, 0.0072], ["Ga", 0.8339, 0.1682, 0.002], ["N", 0.1666, 0.6716, 0.013], ["N", 0.3355, 0.0058, 0.0138], ["N", 0.1682, 0.1725, 0.0144], ["N", 0.3336, 0.504, 0.0143], ["N", 0.4977, 0.8359, 0.0136], ["N", 0.5059, 0.34, 0.013], ["N", 0.6666, 0.6679, 0.0141], ["N", 0.8341, 0.0005, 0.0137], ["N", 0.6676, 0.1698, 0.0144], ["N", 0.8378, 0.5041, 0.0142], ["N", 0.0017, 0.838, 0.0142], ["N", 0.0018, 0.3372, 0.0139], ["Ga", 0.1669, 0.6675, 0.0554], ["Ga", 0.3341, 0.001, 0.0556], ["Ga", 0.1671, 0.1682, 0.0559], ["Ga", 0.3326, 0.5002, 0.0558], ["Ga", 0.4987, 0.8338, 0.0556], ["Ga", 0.5009, 0.3343, 0.0554], ["Ga", 0.6647, 0.6663, 0.0567], ["Ga", 0.8339, 0.0001, 0.0559], ["Ga", 0.666, 0.1665, 0.056], ["Ga", 0.8341, 0.4986, 0.0566], ["Ga", 0.0024, 0.836, 0.0565], ["Ga", 0.0013, 0.3341, 0.0558], ["N", 0.0, 0.5, 0.0698], ["N", 0.1667, 0.8333, 0.0698], ["N", 0.0, 0.0, 0.0698], ["N", 0.1667, 0.3333, 0.0698], ["N", 0.3333, 0.6667, 0.0698], ["N", 0.3333, 0.1667, 0.0698], ["N", 0.5, 0.5, 0.0698], ["N", 0.6667, 0.8333, 0.0698], ["N", 0.5, 0.0, 0.0698], ["N", 0.6667, 0.3333, 0.0698], ["N", 0.8333, 0.6667, 0.0698], ["N", 0.8333, 0.1667, 0.0698], ["Ga", 0.0, 0.5, 0.1121], ["Ga", 0.1667, 0.8333, 0.1121], ["Ga", 0.0, 0.0, 0.1121], ["Ga", 0.1667, 0.3333, 0.1121], ["Ga", 0.3333, 0.6667, 0.1121], ["Ga", 0.3333, 0.1667, 0.1121], ["Ga", 0.5, 0.5, 0.1121], ["Ga", 0.6667, 0.8333, 0.1121], ["Ga", 0.5, 0.0, 0.1121], ["Ga", 0.6667, 0.3333, 0.1121], ["Ga", 0.8333, 0.6667, 0.1121], ["Ga", 0.8333, 0.1667, 0.1121], ["N", 0.1667, 0.6667, 0.1259], ["N", 0.3333, 1.0, 0.1259], ["N", 0.1667, 0.1667, 0.1259], ["N", 0.3333, 0.5, 0.1259], ["N", 0.5, 0.8333, 0.1259], ["N", 0.5, 0.3333, 0.1259], ["N", 0.6667, 0.6667, 0.1259], ["N", 0.8333, 1.0, 0.1259], ["N", 0.6667, 0.1667, 0.1259], ["N", 0.8333, 0.5, 0.1259], ["N", 0.0, 0.8333, 0.1259], ["N", 1.0, 0.3333, 0.1259], ["Ga", 0.1667, 0.6667, 0.1681], ["Ga", 0.3333, 1.0, 0.1681], ["Ga", 0.1667, 0.1667, 0.1681], ["Ga", 0.3333, 0.5, 0.1681], ["Ga", 0.5, 0.8333, 0.1681], ["Ga", 0.5, 0.3333, 0.1681], ["Ga", 0.6667, 0.6667, 0.1681], ["Ga", 0.8333, 1.0, 0.1681], ["Ga", 0.6667, 0.1667, 0.1681], ["Ga", 0.8333, 0.5, 0.1681], ["Ga", 0.0, 0.8333, 0.1681], ["Ga", 1.0, 0.3333, 0.1681], ["N", 0.0, 0.5, 0.1819], ["N", 0.1667, 0.8333, 0.1819], ["N", 0.0, 0.0, 0.1819], ["N", 0.1667, 0.3333, 0.1819], ["N", 0.3333, 0.6667, 0.1819], ["N", 0.3333, 0.1667, 0.1819], ["N", 0.5, 0.5, 0.1819], ["N", 0.6667, 0.8333, 0.1819], ["N", 0.5, 0.0, 0.1819], ["N", 0.6667, 0.3333, 0.1819], ["N", 0.8333, 0.6667, 0.1819], ["N", 0.8333, 0.1667, 0.1819], ["Ga", 0.0, 0.5, 0.2242], ["Ga", 0.1667, 0.8333, 0.2242], ["Ga", 0.0, 0.0, 0.2242], ["Ga", 0.1667, 0.3333, 0.2242], ["Ga", 0.3333, 0.6667, 0.2242], ["Ga", 0.3333, 0.1667, 0.2242], ["Ga", 0.5, 0.5, 0.2242], ["Ga", 0.6667, 0.8333, 0.2242], ["Ga", 0.5, 0.0, 0.2242], ["Ga", 0.6667, 0.3333, 0.2242], ["Ga", 0.8333, 0.6667, 0.2242], ["Ga", 0.8333, 0.1667, 0.2242], ["N", 0.1667, 0.6667, 0.238], ["N", 0.3333, 1.0, 0.238], ["N", 0.1667, 0.1667, 0.238], ["N", 0.3333, 0.5, 0.238], ["N", 0.5, 0.8333, 0.238], ["N", 0.5, 0.3333, 0.238], ["N", 0.6667, 0.6667, 0.238], ["N", 0.8333, 1.0, 0.238], ["N", 0.6667, 0.1667, 0.238], ["N", 0.8333, 0.5, 0.238], ["N", 0.0, 0.8333, 0.238], ["N", 1.0, 0.3333, 0.238], ["H", 0.3333, 1.0, 0.26], ["H", 0.1667, 0.1667, 0.26], ["H", 0.3333, 0.5, 0.26], ["H", 0.5, 0.8333, 0.26], ["H", 0.6667, 0.6667, 0.26], ["H", 0.6667, 0.1667, 0.26], ["H", 0.8333, 0.5, 0.26], ["H", 0.0, 0.8333, 0.26], ["H", 1.0, 0.3333, 0.26], ["La", 0.2588, 0.9756, 0.7592], ["O", 0.8367, 0.6662, 0.6436], ["O", 0.1045, 0.324, 0.7529], ["O", 0.955, 0.825, 0.6971], ["O", 0.599, 0.6784, 0.9067], ["La", 0.251, 0.5045, 0.7899], ["O", 0.1837, 0.3586, 0.9595], ["O", 0.4509, 0.9195, 0.7708], ["O", 0.0074, 0.4916, 0.9591], ["Ta", 0.9866, 0.824, 0.6591], ["O", 0.5024, 0.9975, 0.8775], ["O", 0.7348, 0.3124, 0.825], ["O", 0.3122, 0.4995, 0.9159], ["O", 0.9851, 0.5641, 0.8469], ["Ta", 0.2178, 0.6561, 0.8522], ["O", 0.726, 0.3595, 0.9615], ["O", 0.0379, 0.0309, 0.7717], ["O", 0.759, 0.538, 0.8856], ["O", 0.9944, 0.4865, 0.6455], ["O", 0.5812, 0.7926, 0.8132], ["O", 0.783, 0.4292, 0.7018], ["O", 0.5051, 0.2857, 0.6988], ["O", 0.6857, 0.3303, 0.6441], ["Ta", 0.1559, 0.5193, 0.9301], ["O", 0.7263, 0.1463, 0.769], ["O", 0.3349, 0.0339, 0.9173], ["O", 0.4762, 0.5139, 0.96], ["O", 0.3334, 0.2033, 0.9617], ["Ta", 0.4572, 0.8227, 0.7363], ["La", 0.5244, 0.637, 0.6776], ["Ta", 0.9155, 0.3744, 0.8331], ["Ta", 0.389, 0.0033, 0.8428], ["O", 0.5562, 0.0104, 0.8237], ["La", 0.6426, 0.9037, 0.8597], ["O", 0.5, 0.2955, 0.7574], ["Ta", 0.9822, 0.011, 0.8174], ["O", 0.0293, 0.8762, 0.9091], ["O", 0.2844, 0.4683, 0.6918], ["La", 0.4626, 0.0569, 0.6784], ["O", 0.8969, 0.2253, 0.8558], ["La", 0.8278, 0.8002, 0.7416], ["O", 0.2126, 0.1418, 0.7214], ["La", 0.8836, 0.3324, 0.7439], ["O", 0.1632, 0.6269, 0.8999], ["O", 0.7718, 0.7425, 0.7869], ["La", 0.9482, 0.7554, 0.867], ["O", 0.8484, 0.2012, 0.6443], ["La", 0.9392, 0.636, 0.7931], ["O", 0.7831, 0.472, 0.7555], ["Ta", 0.6369, 0.9769, 0.7888], ["Ta", 0.5948, 0.5337, 0.8816], ["O", 0.3416, 0.0418, 0.8054], ["O", 0.4004, 0.7179, 0.8603], ["O", 0.2968, 0.6299, 0.6459], ["O", 0.029, 0.0136, 0.9611], ["La", 0.5268, 0.3106, 0.8103], ["Ta", 0.8192, 0.3417, 0.6705], ["O", 0.152, 0.4562, 0.8452], ["Ta", 0.625, 0.6411, 0.8145], ["O", 0.4726, 0.3886, 0.9085], ["O", 0.0004, 0.3817, 0.6933], ["La", 0.3105, 0.2712, 0.676], ["Ta", 0.0716, 0.1504, 0.741], ["O", 0.4874, 0.8411, 0.9193], ["O", 0.1346, 0.189, 0.8221], ["O", 0.466, 0.464, 0.6448], ["O", 0.5581, 0.8437, 0.7002], ["O", 0.5079, 0.023, 0.9603], ["O", 0.1676, 0.8659, 0.9607], ["Ta", 0.1547, 0.4679, 0.6659], ["O", 0.9418, 0.9949, 0.8575], ["O", 0.4968, 0.465, 0.847], ["O", 0.4212, 0.1718, 0.8543], ["O", 0.1487, 0.3239, 0.644], ["O", 0.9861, 0.4191, 0.794], ["O", 0.5471, 0.9901, 0.6434], ["O", 0.3592, 0.9102, 0.719], ["O", 0.0125, 0.8566, 0.8197], ["O", 0.9094, 0.0602, 0.7196], ["Ta", 0.495, 0.6905, 0.9372], ["O", 0.8191, 0.0195, 0.8066], ["Ta", 0.1519, 0.9932, 0.9353], ["O", 0.9965, 0.3524, 0.9146], ["O", 0.9865, 0.9857, 0.6452], ["Ta", 0.6234, 0.4108, 0.729], ["O", 0.7253, 0.5402, 0.8171], ["O", 0.3414, 0.1344, 0.645], ["O", 0.3138, 0.6534, 0.959], ["O", 0.8381, 0.1741, 0.9623], ["La", 0.773, 0.0105, 0.6732], ["Ta", 0.8296, 0.3009, 0.9391], ["O", 0.1524, 0.8323, 0.6463], ["O", 0.6244, 0.5784, 0.7211], ["O", 0.6345, 0.801, 0.9626], ["Ta", 0.4941, 0.0202, 0.9191], ["O", 0.6365, 0.8644, 0.7553], ["O", 0.4671, 0.5075, 0.7939], ["O", 0.6692, 0.8074, 0.6453], ["O", 0.2293, 0.6828, 0.812], ["O", 0.7132, 0.1722, 0.6928], ["O", 0.1889, 0.1826, 0.9145], ["La", 0.1025, 0.2437, 0.8699], ["O", 0.038, 0.7908, 0.7565], ["Ta", 0.3273, 0.3362, 0.9361], ["O", 0.219, 0.841, 0.857], ["O", 0.6811, 0.1832, 0.9149], ["O", 0.6984, 0.7148, 0.8551], ["O", 0.3326, 0.6429, 0.7454]]}, "definitions": "The barrier for holes is the channel's valence edge less the insulator's, and that for electrons is the insulator's conduction edge less the channel's. By our own rule, the glass's valence edge passes over one filled level for every 20 anions, which in oxides usually puts it 0.2 to 0.7 eV under the highest, and with nitrogen can put it further. Its conduction edge passes over up to as many empty levels that are spread over fewer than ten atoms.", "run_times": ["r²SCAN and HSE06 on the channel's crystal (4 atoms): 11 s on 16 vCPUs (Intel Xeon).", "melt, quench and vibrations of the glass with PET-MAD, 6 runs (93 atoms): 1,301 to 1,402 s each on 4 vCPUs (AMD EPYC).", "r²SCAN relaxation of the glass in the DFT code, 6 runs (93 atoms): 274 to 782 s each on 16 vCPUs (AMD EPYC, Intel Xeon).", "levels of the glass in the DFT code, once with HSE06 and twice with dielectric-dependent PBE0, 6 runs (93 atoms): 253 to 1,895 s each on 16 vCPUs (AMD EPYC, Intel Xeon).", "melt and quench of the insulator on the channel with PET-MAD, 10 runs (276 atoms): 1,216 to 1,823 s each on 16 vCPUs (AMD EPYC).", "r²SCAN relaxation of the stack in the DFT code, 10 runs (366 atoms): 496 to 936 s each on 16 vCPUs (Intel Xeon)."]}